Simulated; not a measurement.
{"formula": "Sr3V5S11", "space_group": "C2/c", "property": "relaxed structure and formation energy", "method": {"name": "r²SCAN", "program": "dft", "known_error": "On compounds other than oxides and halides in our tests, it missed measured formation enthalpies by 0.06 eV per atom and volumes by 1.6% on average. Its competing phases and elements may have used any of our builds. Put on one zero, their energies agreed within 0.13 meV per atom in nine of ten, but about one magnetic run in fifty ended in another state."}, "notes": ["A learned potential took the relaxation's first steps, and DFT finished it. No distortion of lower symmetry was looked for, except any that an order of spins or orbitals brings, so the crystal may be unstable against one.", "The hull is built from a list of measured and predicted phases of these elements, in the same method. Most of those were relaxed by a learned potential and then loosely by DFT, which in a few left the potential's cell as it was.", "In our tests the cohesive energies of 22 transition metals missed by 0.4 eV per atom on average, and a compound carries its elements' errors in proportion.", "A label such as Sr1 counts that element's sites, in the structure's order.", "The formation energy is relative to fcc Sr (ferromagnetic in r²SCAN, unlike the real metal; the moments lower that metal by about 8 meV per Sr atom), bcc V and orthorhombic S₈.", "r²SCAN can choose the wrong magnetic order, or give one to a crystal that really has none."], "caution": "Some of these results are doubtful; see the notes after them.", "values": {"formation_energy_eV_per_atom": -1.566, "energy_above_hull_meV_per_atom": 34, "cohesive_energy_eV_per_atom": 4.79, "band_gap_eV": 0.13, "gap_is_direct": false, "least_direct_gap_eV": 0.14, "density_g_per_cm3": 3.74, "volume_Å3_per_atom": 20.33, "magnetic_order": "ferrimagnetic", "kind_of_order_is_decided_in_this_method": false, "net_moment_μB_per_formula_unit": 7.0, "dimensions_of_bonding": 3, "is_polar": false, "nearest_neighbours_Å": {"V–S": 2.28, "Sr–S": 3.03}, "neighbours": {"Sr1 and Sr3": "9 S at 3.03 to 3.60 Å [1 more S at 4.07 to 4.14 Å]", "Sr2": "9 S at 3.03 to 3.72 Å and 1 V at 3.69 Å [1 more S at 4.08 Å]", "V1, V2 and V4": "6 S at 2.37 to 2.48 Å and 2 V at 2.84 to 3.07 Å [VS₆ octahedron, angles 83 to 99°]", "V3 and V5": "6 S at 2.31 to 2.46 Å and 2 V at 3.05 to 3.10 Å [VS₆ octahedron, angles 83 to 99°]", "V6": "6 S at 2.28 to 2.51 Å and 3 V (1 at 3.07, 1 at 3.09 and 1 at 3.10 Å) [VS₆ octahedron, uneven bonds, angles 82 to 102°]", "S1": "6 Sr (2 at 3.12 and 4 at 3.17 Å)", "S2": "6 Sr (2 at 3.13, 2 at 3.19 and 2 at 3.23 Å)", "S3, S4 and S11": "4 V at 2.36 to 2.51 Å and 1 Sr at 3.20 to 3.23 Å", "S5": "3 V (2 at 2.35 and 1 at 2.46 Å) and 3 Sr (1 at 3.58, 1 at 3.60 and 1 at 3.72 Å)", "S6 and S9": "3 V at 2.28 to 2.40 Å and 1 Sr at 3.11 to 3.13 Å", "S7": "2 V at 2.41 Å (72° apart) and 4 Sr (2 at 3.03, 1 at 3.41 and 1 at 3.46 Å)", "S8 and S10": "2 V at 2.37 to 2.45 Å (72 to 73° apart) and 4 Sr at 3.03 to 3.47 Å", "S12": "3 V (1 at 2.35, 1 at 2.40 and 1 at 2.49 Å) and 1 Sr at 3.10 Å"}, "shortest_distances_of_other_pairs_Å": {"Sr–Sr": 3.75}, "lowest_mixture_of_other_formulas": [{"formula": "V5S8", "space_group": "C2/m", "share_of_atoms": 0.684, "formation_energy_eV_per_atom": -1.2, "structure_is_from": "the Materials Project"}, {"formula": "SrS", "space_group": "Fm-3m", "share_of_atoms": 0.316, "formation_energy_eV_per_atom": -2.464, "structure_is_from": "the Materials Project"}], "energy_above_that_mixture_meV_per_atom": 34}, "structure": {"cell": {"a": 8.781, "b": 15.406, "c": 23.147, "beta": 99.35}, "sites": [["Sr", "8f", 0.0715, 0.1808, 0.6779], ["Sr", "8f", 0.1698, 0.4803, 0.678], ["Sr", "8f", 0.1702, 0.1264, 0.1783], ["V", "4c", 0.25, 0.25, 0], ["V", "4e", 0, 0.3204, 0.25], ["V", "8f", 0.0311, 0.0984, 0.4983], ["V", "8f", 0.0524, 0.3239, 0.3742], ["V", "8f", 0.1017, 0.3292, 0.5076], ["V", "8f", 0.1859, 0.4457, 0.9973], ["S", "4e", 0, 0.6534, 0.25], ["S", "4e", 0, 0.9902, 0.25], ["S", "8f", 0.0105, 0.4424, 0.4424], ["S", "8f", 0.0546, 0.2266, 0.058], ["S", "8f", 0.0803, 0.3402, 0.9289], ["S", "8f", 0.1357, 0.0128, 0.0649], ["S", "8f", 0.1358, 0.2121, 0.3136], ["S", "8f", 0.14, 0.4295, 0.3126], ["S", "8f", 0.1483, 0.1342, 0.9372], ["S", "8f", 0.1961, 0.3238, 0.1856], ["S", "8f", 0.2084, 0.1995, 0.5573], ["S", "8f", 0.2262, 0.0718, 0.4391]], "relaxed_in": "r²SCAN", "before_relaxation": {"source": "a calculated one from the Alexandria database", "space_group": "C2/c", "cell": {"a": 8.599, "b": 15.015, "c": 23.428, "beta": 98.51}, "sites": [["Sr", "8f", 0.062, 0.1793, 0.6754], ["Sr", "8f", 0.1686, 0.4798, 0.6807], ["Sr", "8f", 0.1724, 0.1233, 0.1784], ["V", "4c", 0.25, 0.25, 0], ["V", "4e", 0, 0.3202, 0.25], ["V", "8f", 0.0492, 0.0885, 0.4996], ["V", "8f", 0.0594, 0.3188, 0.3751], ["V", "8f", 0.0966, 0.3404, 0.5025], ["V", "8f", 0.1953, 0.459, 0.9986], ["S", "4e", 0, 0.6554, 0.25], ["S", "4e", 0, 0.9876, 0.25], ["S", "8f", 0.0033, 0.4463, 0.4376], ["S", "8f", 0.0477, 0.2248, 0.0557], ["S", "8f", 0.0854, 0.345, 0.9327], ["S", "8f", 0.133, 0.015, 0.0683], ["S", "8f", 0.1396, 0.2093, 0.3131], ["S", "8f", 0.1428, 0.4302, 0.3127], ["S", "8f", 0.1473, 0.1315, 0.9391], ["S", "8f", 0.1937, 0.3216, 0.1843], ["S", "8f", 0.2029, 0.2012, 0.5555], ["S", "8f", 0.2234, 0.0766, 0.4342]]}}, "notes_on_the_results": {"notes": ["Through its 9 S, each Sr shares faces with 5 Sr and 2 V, edges with 2 Sr and 3 V, and corners with 4 Sr and 6 V. Through its 6 S, each V shares faces with 0 to 6 Sr and 0 to 2 V, edges with 0 to 4 Sr and 0 to 6 V, and corners with 2 to 6 Sr and 0 to 6 V (V–S–V 126 to 136°).", "No other structure of this formula was found to lie lower.", "The magnetic order is undecided, since the lowest states are too close to rank with confidence.", "A non-collinear magnetic order, of which none was calculated, is likely to be lower.", "The band gap is indirect, from the zone-boundary point k = (0, 1, 0) to a point near k = (0.01, 0.44, 0.16). At their nearest, the two edges' k-points lie 0.23 Å⁻¹ apart. Both edges of the gap belong to the majority spin. The least direct gap within one spin lies at the zone-boundary point k = (0, 1, 0). Here k is in the reciprocal axes of the conventional cell.", "Calculated moments can open a gap as narrow as this crystal's in one that is really a metal, as r²SCAN's do in TaSe₂, though a real gap may also be wider."]}, "run_times": {"relaxation_and_ground_state": ["The learned potential PET-OMat, first guess at the structure, which DFT may not use (76 atoms): 10 s on 4 vCPUs (AMD EPYC).", "r²SCAN single point, 104 runs: from 36 s to 17 min (both of those: 76 atoms, 30 k-points, spin-polarised, light settings) on 16 vCPUs, summing to 7.3 h.", "r²SCAN relaxation, 8 runs (spin-polarised): from 2.1 min (76 atoms, 30 k-points, 7 steps) to 18 min (76 atoms, 30 k-points, 12 steps) on 16 vCPUs, summing to 62 min.", "r²SCAN single point with band energies, 3 runs (76 atoms, 72 k-points, spin-polarised): from 2.4 min (bands at 17 k-points) to 8.8 min (bands at 46 k-points) on 16 vCPUs, summing to 18 min.", "Together these used 138 vCPU-hours."]}}